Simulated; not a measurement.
{"material": "amorphous Ho₀.₆Hf₀.₄O₁.₇ on GaN", "family": "amorphous insulators on GaN and silicon carbide", "design": {"channel": "GaN", "host": "Ho", "guest": "Hf", "share": 0.4, "nitrogen": 0}, "what": "one cell of amorphous Ho₀.₆Hf₀.₄O₁.₇", "formula": "Hf15Ho22O63", "method": "Quenched from the melt with the learned potential PET-MAD, which also gave the vibrations, and relaxed with its cell in r²SCAN (our DFT code). The gap with vibrations is from one snapshot, so its difference from the gap at rest is noisy. A gap is at Γ. It passes over one filled level for every 20 anions, and up to as many empty ones that are spread over fewer than ten atoms. The optical permittivity is from r²SCAN in VASP.", "check_against_measurements": {"summary": "Barriers for holes were compared with 18 photoemission values from three groups, mostly of simple oxides on GaN. A change of insulator within one group's values was 0.63 eV off, against 1.03 eV for predicting no change, but among the metal oxides alone it was hardly better than predicting no change. Barriers for electrons failed the same check (1.6 eV off, no better than no change), and oxynitrides, the interface's own dipole and the other properties are unchecked.", "properties": {"barrier for holes": {"bar": "missed, with an error in a change of 0.63 eV, where 0.5 was allowed and predicting no change gives 1.03", "least_change_taken_as_resolved": "0.65 eV"}}, "failed": {"barrier for electrons": "an error in a change of 1.63 eV, against a bar of 0.50 and 1.60 for predicting no change"}}, "known_limit": "Against 12 measured cases on GaN and SiC, ten of this method's conduction edges were within about 0.8 eV, as often high as low. MgO's was about 3 eV too low, and that of an oxide of Al and Ti 1.5 eV too high. So a change in the barrier for electrons between insulators was no better than predicting none. Where our DFT code holds a lanthanide's 4f shell in the core, it uses pslibrary's PAW files with an added f projector. That projector was set by agreement with VASP, so a repeat in VASP isn't wholly independent.", "caveats": ["The learned potential treated Ho as Y. DFT has Ho with its 4f shell in the core, so the edges leave out any 4f levels.", "By our own rule, a cell is partly crystallised if its cations' strongest Bragg peak is over half a perfect crystal's. Glassy ones have 0.15 to 0.4 of it, and some lie between.", "The hybrid's gaps of these glasses can miss those of real films by about 2 eV either way. Silica's is 9.9 eV against a measured 8.9 (Afanas'ev and Stesmans, 2000), and MgO's barriers on GaN are 2.3 eV for holes and 0.1 for electrons, against a measured 1.2 and 2.8 (Supardan and colleagues, 2019)."], "quench_ps": 13.8, "partly_crystallised": false, "density_g_cm3": 8.843, "optical_permittivity_zz": 3.933, "gap_ev": {"r2scan": 4.419, "hse06": 5.454, "dielectric_dependent_pbe0": 6.235, "dielectric_dependent_pbe0_with_vibrations": 5.985}, "cations": {"Hf": {"anions_around": 6.067, "median_bond_angstrom": 2.09}, "Ho": {"anions_around": 6.818, "median_bond_angstrom": 2.304}}, "largest_force_left_ev_angstrom": 0.026, "structure_from_learned_potential": {"lattice_angstrom": [[11.224, 0.0, 0.0], [0.0, 11.224, 0.0], [0.0, 0.0, 11.224]], "sites_fractional": [["Ho", 0.2242, 0.5318, 0.2522], ["Ho", 0.3893, 0.733, 0.4181], ["O", 0.1175, 0.4453, 0.9804], ["Hf", 0.79, 0.0284, 0.1863], ["Hf", 0.8892, 0.5583, 0.2418], ["O", 0.3993, 0.0363, 0.8528], ["Ho", 0.5502, 0.0697, 0.4072], ["Hf", 0.1844, 0.6647, 0.6509], ["O", 0.8718, 0.1241, 0.0512], ["O", 0.8639, 0.1461, 0.3244], ["Ho", 0.0452, 0.1276, 0.3764], ["O", 0.5541, 0.489, 0.5434], ["O", 0.7045, 0.3045, 0.9671], ["Hf", 0.7946, 0.1738, 0.8937], ["O", 0.7082, 0.6198, 0.9681], ["O", 0.0585, 0.0822, 0.5694], ["O", 0.1487, 0.834, 0.7108], ["Ho", 0.0944, 0.9108, 0.1763], ["O", 0.8355, 0.6871, 0.3744], ["O", 0.389, 0.3215, 0.5372], ["Hf", 0.5785, 0.6502, 0.6334], ["Ho", 0.3906, 0.4549, 0.6868], ["O", 0.9621, 0.2669, 0.877], ["O", 0.2671, 0.591, 0.8093], ["O", 0.0205, 0.6399, 0.5649], ["O", 0.4423, 0.1909, 0.0517], ["O", 0.2242, 0.7555, 0.2347], ["O", 0.5053, 0.5752, 0.7909], ["Ho", 0.3024, 0.1636, 0.197], ["O", 0.1829, 0.4751, 0.6101], ["Ho", 0.0736, 0.4263, 0.7933], ["O", 0.4058, 0.9285, 0.433], ["Hf", 0.6787, 0.7668, 0.3272], ["O", 0.4546, 0.2398, 0.3044], ["Hf", 0.3562, 0.7876, 0.1197], ["Ho", 0.136, 0.6485, 0.9771], ["Ho", 0.0323, 0.2658, 0.0653], ["Ho", 0.3109, 0.3959, 0.9998], ["O", 0.7213, 0.5562, 0.696], ["Hf", 0.0149, 0.4638, 0.5015], ["O", 0.6304, 0.4228, 0.268], ["O", 0.2692, 0.7983, 0.9664], ["Ho", 0.5758, 0.3012, 0.1193], ["Ho", 0.7357, 0.3694, 0.6038], ["Hf", 0.2337, 0.2439, 0.5496], ["Ho", 0.2352, 0.959, 0.524], ["O", 0.5833, 0.8011, 0.7305], ["O", 0.5861, 0.333, 0.7299], ["O", 0.0429, 0.5498, 0.3381], ["O", 0.3682, 0.9641, 0.1385], ["O", 0.6469, 0.0736, 0.8502], ["O", 0.8179, 0.215, 0.7019], ["O", 0.5009, 0.7588, 0.0011], ["O", 0.5086, 0.7285, 0.2357], ["O", 0.5874, 0.7303, 0.4713], ["O", 0.3047, 0.588, 0.0839], ["O", 0.0425, 0.6305, 0.8024], ["Ho", 0.8804, 0.661, 0.7025], ["Hf", 0.2585, 0.1462, 0.8357], ["O", 0.2391, 0.3525, 0.1822], ["O", 0.1066, 0.0504, 0.8246], ["Ho", 0.5175, 0.0136, 0.0042], ["O", 0.6698, 0.1654, 0.2163], ["O", 0.3126, 0.109, 0.6464], ["O", 0.0869, 0.9361, 0.3744], ["O", 0.97, 0.6349, 0.1089], ["Ho", 0.8336, 0.7736, 0.0312], ["O", 0.1039, 0.1079, 0.1867], ["O", 0.1419, 0.2572, 0.7148], ["O", 0.8832, 0.384, 0.1922], ["O", 0.8593, 0.8309, 0.5947], ["O", 0.9292, 0.4385, 0.6593], ["O", 0.6489, 0.2699, 0.4529], ["O", 0.8546, 0.802, 0.8367], ["O", 0.2076, 0.7589, 0.4945], ["O", 0.2083, 0.2126, 0.9919], ["O", 0.2455, 0.1332, 0.4093], ["O", 0.6047, 0.0484, 0.5905], ["Hf", 0.5791, 0.6233, 0.0885], ["Ho", 0.7251, 0.935, 0.7031], ["O", 0.0879, 0.3089, 0.4562], ["O", 0.5156, 0.4672, 0.0264], ["O", 0.6977, 0.9305, 0.0687], ["O", 0.8492, 0.4189, 0.4315], ["Hf", 0.4973, 0.3916, 0.3987], ["O", 0.9041, 0.8875, 0.2029], ["Ho", 0.4044, 0.7423, 0.8294], ["Hf", 0.9895, 0.1542, 0.7141], ["Ho", 0.646, 0.464, 0.8656], ["Hf", 0.0197, 0.8912, 0.8255], ["O", 0.3844, 0.6697, 0.6177], ["O", 0.0332, 0.8405, 0.9923], ["O", 0.381, 0.5268, 0.36], ["O", 0.6832, 0.942, 0.3271], ["Hf", 0.7708, 0.2982, 0.3178], ["O", 0.7305, 0.6609, 0.1847], ["O", 0.8905, 0.0222, 0.7952], ["Ho", 0.5109, 0.1543, 0.7194], ["Ho", 0.9824, 0.791, 0.4494], ["O", 0.3494, 0.3099, 0.8161]]}, "structure_after_r2scan": {"lattice_angstrom": [[11.181, 0.198, 0.236], [0.198, 10.805, 0.042], [0.236, 0.042, 11.376]], "sites_fractional": [["Ho", 0.2162, 0.5249, 0.2566], ["Ho", 0.3799, 0.7253, 0.4137], ["O", 0.1198, 0.4365, 0.9748], ["Hf", 0.7905, 0.0268, 0.194], ["Hf", 0.8917, 0.5612, 0.2449], ["O", 0.4003, 0.0122, 0.8539], ["Ho", 0.5269, 0.0685, 0.4277], ["Hf", 0.1811, 0.6613, 0.653], ["O", 0.8787, 0.1084, 0.048], ["O", 0.865, 0.1356, 0.3282], ["Ho", 0.0485, 0.1404, 0.3757], ["O", 0.5522, 0.4872, 0.542], ["O", 0.6961, 0.3073, 0.968], ["Hf", 0.7917, 0.1683, 0.9018], ["O", 0.7282, 0.6248, 0.9474], ["O", 0.0655, 0.111, 0.5679], ["O", 0.1578, 0.8406, 0.7128], ["Ho", 0.0958, 0.9094, 0.1842], ["O", 0.8226, 0.6932, 0.3723], ["O", 0.3988, 0.3084, 0.5424], ["Hf", 0.5783, 0.6559, 0.623], ["Ho", 0.3976, 0.4526, 0.6908], ["O", 0.9535, 0.276, 0.8791], ["O", 0.2653, 0.5901, 0.8072], ["O", 0.0075, 0.6303, 0.5818], ["O", 0.4456, 0.1889, 0.0562], ["O", 0.227, 0.7528, 0.2452], ["O", 0.5061, 0.5854, 0.7846], ["Ho", 0.3069, 0.1555, 0.2044], ["O", 0.1892, 0.4697, 0.6115], ["Ho", 0.0732, 0.429, 0.7951], ["O", 0.3965, 0.9216, 0.4396], ["Hf", 0.6692, 0.7713, 0.3144], ["O", 0.46, 0.235, 0.3041], ["Hf", 0.3527, 0.7746, 0.1172], ["Ho", 0.1381, 0.6465, 0.9738], ["Ho", 0.0322, 0.2584, 0.0609], ["Ho", 0.3089, 0.384, 0.9995], ["O", 0.7281, 0.551, 0.6812], ["Hf", 0.012, 0.4606, 0.5018], ["O", 0.6307, 0.4277, 0.2699], ["O", 0.268, 0.7961, 0.9674], ["Ho", 0.5686, 0.3115, 0.1224], ["Ho", 0.7286, 0.3609, 0.5974], ["Hf", 0.2348, 0.2469, 0.5522], ["Ho", 0.2228, 0.957, 0.5278], ["O", 0.5993, 0.8058, 0.719], ["O", 0.5759, 0.3407, 0.7289], ["O", 0.0368, 0.5731, 0.3482], ["O", 0.3588, 0.9578, 0.1385], ["O", 0.6442, 0.0679, 0.8603], ["O", 0.7941, 0.2161, 0.7165], ["O", 0.5014, 0.7744, 0.9881], ["O", 0.5074, 0.725, 0.2224], ["O", 0.5776, 0.7266, 0.4562], ["O", 0.2911, 0.5813, 0.0851], ["O", 0.0344, 0.6352, 0.8058], ["Ho", 0.8651, 0.6779, 0.7192], ["Hf", 0.2573, 0.1349, 0.8338], ["O", 0.2417, 0.3463, 0.1789], ["O", 0.0986, 0.0604, 0.8276], ["Ho", 0.5167, 0.9998, 0.0066], ["O", 0.6901, 0.1858, 0.197], ["O", 0.3144, 0.0988, 0.6467], ["O", 0.0778, 0.9392, 0.381], ["O", 0.9829, 0.6319, 0.1131], ["Ho", 0.8475, 0.7768, 0.0348], ["O", 0.1066, 0.1092, 0.1917], ["O", 0.1521, 0.2595, 0.7228], ["O", 0.9001, 0.3801, 0.1955], ["O", 0.8638, 0.8352, 0.5977], ["O", 0.9479, 0.3752, 0.649], ["O", 0.6507, 0.2659, 0.4492], ["O", 0.8536, 0.8218, 0.8461], ["O", 0.1946, 0.7507, 0.4946], ["O", 0.211, 0.2009, 0.9918], ["O", 0.2515, 0.1294, 0.4104], ["O", 0.6009, 0.0557, 0.5971], ["Hf", 0.5969, 0.6392, 0.0693], ["Ho", 0.7309, 0.9515, 0.7007], ["O", 0.1164, 0.3293, 0.4309], ["O", 0.523, 0.4852, 0.0221], ["O", 0.6956, 0.9169, 0.0869], ["O", 0.8531, 0.4167, 0.4306], ["Hf", 0.4983, 0.3892, 0.401], ["O", 0.9073, 0.8797, 0.2082], ["Ho", 0.3996, 0.7638, 0.8205], ["Hf", 0.9822, 0.1803, 0.7128], ["Ho", 0.6473, 0.4661, 0.8562], ["Hf", 0.0224, 0.8983, 0.8288], ["O", 0.3828, 0.6794, 0.6158], ["O", 0.0356, 0.8446, 0.9942], ["O", 0.3715, 0.5207, 0.3598], ["O", 0.6671, 0.9541, 0.3294], ["Hf", 0.7712, 0.2978, 0.3129], ["O", 0.7401, 0.6583, 0.1746], ["O", 0.8939, 0.0322, 0.7855], ["Ho", 0.5084, 0.1554, 0.7337], ["Ho", 0.9804, 0.7773, 0.446], ["O", 0.357, 0.298, 0.8187]]}, "run_times": ["r²SCAN and HSE06 on the channel's crystal in our DFT code (4 atoms): 11 s on 16 vCPUs (Intel Xeon).", "melt, quench and vibrations of the glass with PET-MAD, 6 runs (100 atoms): 1,640 to 2,567 s each on 4 vCPUs (AMD EPYC).", "r²SCAN relaxation of the glass in our DFT code, 6 runs (100 atoms): 196 to 1,130 s each on 16 vCPUs (Intel Xeon).", "levels of the glass in our DFT code, once with HSE06 and twice with dielectric-dependent PBE0, 6 runs (100 atoms): 489 to 712 s each on 16 vCPUs (AMD EPYC, Intel Xeon).", "melt and quench of the insulator on the channel with PET-MAD, 10 runs (285 atoms): 786 to 1,831 s each on 16 vCPUs (AMD EPYC, Intel Xeon).", "r²SCAN relaxation of the stack in our DFT code, 10 runs (375 atoms): 547 to 1,899 s each on 16 vCPUs (AMD EPYC, Intel Xeon)."]}